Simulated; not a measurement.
{"formula": "Ni2TaGa", "space_group": "P6_3/mmc", "property": "magnetic ground state among collinear orders", "method": {"name": "r²SCAN", "program": "dft", "known_error": "On metals of V to Ni other than oxides and halides in our tests, it told rightly whether a magnet has a net moment or is an antiferromagnet in 82 of 96, made strong magnets' net moments 14% too large on average, and gave moments to 13 of 22 that have no magnetic order. Its competing phases and elements may have used any of our builds. Put on one zero, their energies agreed within 0.13 meV per atom in nine of ten, but about one magnetic run in fifty ended in another state."}, "notes": ["The moments are spins alone, and a site's is that within a sphere whose radius is about 0.4 of its atom's shortest bond.", "The values with spin–orbit coupling rest on a further run, with no atom moved and the spins started along c. All the others leave it out.", "The polarisation is averaged over about 0.1 eV."], "caution": "Some of these results are doubtful; see the notes after them.", "values": {"magnetic_order": "ferromagnetic", "kind_of_order_is_decided_in_this_method": false, "net_moment_μB_per_formula_unit": 0.21, "magnetisation_T": 0.047, "site_moments_μB": {"Ni": 0.08}, "spin_polarisation_at_fermi_level_percent": 22, "with_spin_orbit": {"net_spin_moment_μB_per_formula_unit": 0.19}, "without_it_on_the_same_k_points": {"net_spin_moment_μB_per_formula_unit": 0.2}, "list_of_orders": [{"order": "parallel spins", "energy_meV_per_magnetic_atom": 0}, {"order": "no moments", "energy_meV_per_magnetic_atom": 1.2}]}, "structure": {"cell": {"a": 4, "c": 7.663}, "sites": [["Ni", "4f", "1/3", "2/3", 0.5878], ["Ta", "2c", "1/3", "2/3", 0.25], ["Ga", "2a", 0, 0, 0]], "relaxed_in": "r²SCAN", "starting_structure": "a calculated one from the Alexandria database"}, "ground_state": {"method": "r²SCAN", "program": "dft", "energy_above_hull_meV_per_atom": 0}, "notes_on_the_results": {"notes": ["By their coarse meshes of k-points, the list's energies can be several meV off.", "The magnetic order is undecided, since the lowest states are too close to rank with confidence. The values are for one of them. DFT often gives a metal weak moments that the real one lacks, so this one's may not be real.", "This is the lowest state found from seven collinear starts. The list's distances and energies, per Ni, are from rougher runs with fewer k-points, on the structure relaxed from parallel spins. With the full k-points, and relaxed only where that promised a gain, the best other state lies 1.1 meV per Ni higher."]}}